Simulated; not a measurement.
{"formula": "PdB2S4O16", "space_group": "P-1", "property": "one free layer's structure and bands, and the energy to peel it off the crystal", "method": {"name": "r²SCAN+rVV10, with HSE06 for the gap that is marked so", "program": "dft", "known_error": "In our tests its exfoliation energies lay within the wide scatter of measurements for three crystals and 35% under the one measurement for a fourth, the gaps of 11 monolayers were on average a fifth narrower than tunnelling spectra give on a substrate (which itself narrows them), and the ionisation energies of three dichalcogenides were within 0.15 eV of the usual values on a substrate, so that with the narrow gaps their affinities came out 0.4 to 0.6 eV too large, while wide-gap BN's ionisation energy was 1.5 eV too small. Those tests were all without HSE06."}, "notes": ["Here k is in the reciprocal vectors of the layer's cell.", "The layer's values leave out spin–orbit coupling.", "The layer was relaxed with about 14 Å of vacuum between its images, keeping its symmetry, and wasn't tested for distortions or unstable vibrations. Its cell is converged to about 0.3% by its stress, with any steps made between relaxations in fixed cells.", "The space group and the ground state are the bulk crystal's, as are the sizes of the errors in the later notes, though their warnings about the method hold for the layer too.", "The remaining notes are on the crystal's structure and ground state.", "In our tests on compounds of Rh, Ir, Pd, Pt or Au with oxygen or a halogen, the gap in r²SCAN+rVV10 was typically 30 to 50% narrower than HSE06's, which may itself be too wide."], "caution": "Some of these results are doubtful; see the notes after them.", "structure": {"free_layer": {"layer_group_in_its_standard_setting": "p-1", "cell": {"a": 7.21, "b": 7.802, "gamma": 107.05}, "columns": ["element", "x", "y", "height_Å"], "atoms": [["Pd", 0.0, 0.0, 0.0], ["B", 0.2687, 0.5058, -0.508], ["B", 0.7313, 0.4942, 0.508], ["S", 0.9891, 0.6427, -1.416], ["S", 0.4153, 0.2224, -0.316], ["S", 0.5847, 0.7776, 0.316], ["S", 0.0109, 0.3573, 1.416], ["O", 0.9636, 0.7027, -2.709], ["O", 0.1148, 0.5152, -1.44], ["O", 0.4798, 0.1205, -1.277], ["O", 0.3362, 0.3588, -1.052], ["O", 0.7921, 0.5229, -0.891], ["O", 0.7326, 0.8763, -0.659], ["O", 0.4268, 0.6731, -0.632], ["O", 0.0778, 0.7764, -0.37], ["O", 0.9222, 0.2236, 0.37], ["O", 0.5732, 0.3269, 0.632], ["O", 0.2674, 0.1237, 0.659], ["O", 0.2079, 0.4771, 0.891], ["O", 0.6637, 0.6412, 1.052], ["O", 0.5202, 0.8795, 1.277], ["O", 0.8852, 0.4848, 1.44], ["O", 0.0364, 0.2973, 2.709]], "relaxed_in": "r²SCAN+rVV10"}, "bulk_crystal": {"cell": {"a": 5.294, "b": 7.163, "c": 7.909, "alpha": 73.63, "beta": 78.81, "gamma": 92.91}, "sites": [["Pd", "1a", 0, 0, 0], ["B", "2i", 0.1022, 0.2787, 0.4781], ["S", "2i", 0.0754, 0.4266, 0.7605], ["S", "2i", 0.2669, 1.0117, 0.3128], ["O", "2i", 0.0639, 0.0832, 0.2145], ["O", "2i", 0.1158, 0.4369, 0.3119], ["O", "2i", 0.1074, 0.7366, 0.109], ["O", "2i", 0.168, 0.8069, 0.4468], ["O", "2i", 0.2147, 0.3568, 0.6038], ["O", "2i", 0.2818, 0.1398, 0.4364], ["O", "2i", 0.2648, 0.5151, 0.8257], ["O", "2i", 0.5152, 1.0035, 0.2128]], "relaxed_in": "r²SCAN+rVV10", "starting_structure": "a guess, made by putting other elements into another crystal's structure, and relaxing or resizing it with learned potentials"}}, "values": {"exfoliation_energy_meV_per_Å2": 15.5, "exfoliation_energy_meV_per_atom": 37, "layer_band_gap_eV": 2.31, "layer_gap_is_direct": null, "layer_least_direct_gap_eV": 2.33, "layer_least_direct_gap_at": "Γ", "layer_band_gap_hse06_eV": 4.09, "layer_ionisation_energy_eV": 8.27, "layer_electron_affinity_eV": 5.96, "layer_magnetic_order": "none", "layer_thickness_between_outermost_nuclei_Å": 5.42, "layer_strain_when_freed_percent": {"least": -1.7, "greatest": 0.7}, "layer_spacing_in_the_crystal_Å": 5.16, "shortest_contact_between_layers_Å": 2.79}, "ground_state": {"method": "r²SCAN+rVV10", "program": "dft", "energy_above_hull_meV_per_atom": 6, "magnetic_order": "none"}, "notes_on_the_results": {"notes": ["The layer's gap comes out indirect, with its valence top at Γ and its conduction bottom at k = (0, 0.5), but by under 0.1 eV, too little for the method to settle.", "In HSE06, by the DFT code, at the same positions and without spin–orbit coupling, the layer's gap is 4.09 eV, direct or nearly so. The crystal's gap in HSE06 is 3.67 eV.", "The shortest contact between the crystal's layers is Pd–O, which may be partly a chemical bond, unlike those in the van der Waals crystals of our tests."]}, "run_times": {"this_property": ["r²SCAN+rVV10 single point, 11 runs (23 atoms): from 9 s (72 k-points) to 13 s (12 k-points, cell with vacuum) on 16 vCPUs (AMD EPYC), summing to 1.9 min.", "r²SCAN+rVV10 relaxation in a fixed cell, 5 runs (23 atoms, 12 k-points, cell with vacuum): from 14 s (7 steps) to 25 s (10 steps) on 16 vCPUs (AMD EPYC), summing to 95 s.", "r²SCAN+rVV10 single point with band energies, 2 runs (23 atoms, 12 k-points, cell with vacuum): 23 s (bands at 33 k-points) and 29 s (bands at 56 k-points) on 16 vCPUs (AMD EPYC).", "HSE06 single point (23 atoms, 6 k-points, cell with vacuum): 20 s on 32 vCPUs (AMD EPYC).", "HSE06 single point with band energies (23 atoms, 45 k-points, bands at 3 k-points): 29 s on 16 vCPUs (AMD EPYC).", "Together these used 89 vCPU-minutes."]}}